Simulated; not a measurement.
{"formula": "SrIrSbO6", "space_group": "P-31c", "property": "phonon spectrum", "method": {"name": "harmonic phonons by finite displacements in r²SCAN", "program": "Our DFT code for the forces and phonopy 4.13 for the interpolation, with our own scripts for the force constants and sums", "known_error": "In our tests of r²SCAN, 11 of 136 crystals with a measured structure had an imaginary mode, and in 7 crystals whose lowest mode was at 20i to 73i cm⁻¹, VASP's lay within 9 cm⁻¹ of it."}, "notes": ["The force constants are from frozen waves at 4 distinct wavevectors, on a superlattice that is at least 10 Å across.", "The LO–TO splitting is from Born charges and ε∞ found by perturbation theory in our DFT code with PBEsol+U, on the crystal as relaxed in PBEsol+U, with a U of 2.5 eV on Ir, so the longitudinal modes and the highest frequency are less sure than the rest.", "The zone's boundary is listed only where a wave doubles the cell.", "The dispersion's lines are in the reciprocal axes of the conventional cell, and run from Γ up to the wave that doubles the primitive cell. A point with * is interpolated, which is least sure for the lowest branches, and can make a real mode imaginary. At ζ = 0 the longitudinal modes have their shift for that direction.", "A negative frequency is an imaginary one.", "The values leave out spin–orbit coupling.", "The remaining notes are on the crystal's structure and ground state.", "With spin–orbit coupling a gap in r²SCAN is usually too narrow, so it needn't be nearer the real one than the gap without.", "The magnetic orders were compared without spin–orbit coupling, which is strong on Ir, and can change which is lowest.", "r²SCAN can choose the wrong magnetic order, or give one to a crystal that really has none."], "caution": "Some of these results are doubtful; see the notes after them.", "structure": {"cell": {"a": 5.274, "c": 10.719}, "sites": [["Sr", "2b", 0, 0, 0], ["Ir", "2c", "1/3", "2/3", 0.25], ["Sb", "2d", "2/3", "1/3", 0.25], ["O", "12i", 0.0047, 0.3797, 0.148]], "relaxed_in": "r²SCAN", "starting_structure": "a calculated one from the Alexandria database"}, "values": {"has_imaginary_modes": true, "most_imaginary_frequency_cm-1": -82, "most_imaginary_at": "M", "highest_frequency_cm-1": 688, "optical_frequencies_at_gamma_cm-1": [56, 56, 83, 107, 107, 121, 121, 130, 149, 159, 179, 193, 193, 210, 210, 251, 256, 261, 264, 264, 269, 269, 275, 305, 305, 313, 313, 422, 422, 430, 430, 520, 520, 529, 529, 541, 544, 548, 548, 554, 554, 614, 615, 616, 644, 644, 649, 649, 674, 679, 688], "frequencies_at_zone_boundary_cm-1": {"M": [-82, -49, 51, 62, 69, 94, 101, 104, 109, 124, 130, 135, 158, 169, 172, 172, 204, 205, 215, 217, 219, 222, 244, 256, 259, 263, 309, 309, 332, 341, 400, 403, 437, 441, 506, 507, 538, 540, 544, 550, 567, 572, 573, 575, 588, 595, 616, 621, 630, 635, 647, 651, 660, 665], "L": [-68, -68, 62, 62, 75, 75, 100, 100, 126, 126, 127, 127, 163, 163, 172, 172, 203, 203, 215, 215, 224, 224, 250, 250, 259, 259, 310, 310, 337, 337, 402, 402, 439, 439, 506, 506, 540, 540, 548, 548, 570, 570, 573, 573, 587, 587, 621, 621, 634, 634, 650, 650, 661, 661], "A": [37, 37, 37, 37, 57, 57, 115, 115, 115, 115, 147, 147, 180, 180, 201, 201, 201, 201, 253, 253, 267, 267, 267, 267, 271, 271, 309, 309, 309, 309, 426, 426, 426, 426, 524, 524, 524, 524, 543, 543, 551, 551, 551, 551, 615, 615, 647, 647, 647, 647, 675, 675, 686, 686]}, "dispersion_cm-1": {"(ζ, 0, 0)": {"ζ = 0": [0, 0, 0, 56, 56, 83, 107, 107, 121, 130, 130, 149, 159, 179, 193, 194, 210, 210, 251, 256, 261, 264, 268, 269, 269, 275, 305, 309, 313, 313, 422, 430, 430, 456, 520, 529, 529, 541, 544, 544, 548, 554, 554, 579, 614, 615, 616, 644, 644, 649, 649, 674, 679, 688], "ζ = 1/4*": [-16, 41, 60, 70, 92, 101, 104, 110, 113, 123, 124, 127, 140, 155, 192, 195, 203, 205, 225, 231, 247, 249, 255, 263, 264, 268, 304, 309, 323, 332, 410, 414, 442, 449, 520, 523, 535, 539, 545, 550, 555, 560, 561, 577, 597, 614, 619, 631, 639, 643, 647, 658, 663, 671], "ζ = 1/2": [-82, -49, 51, 62, 69, 94, 101, 104, 109, 124, 130, 135, 158, 169, 172, 172, 204, 205, 215, 217, 219, 222, 244, 256, 259, 263, 309, 309, 332, 341, 400, 403, 437, 441, 506, 507, 538, 540, 544, 550, 567, 572, 573, 575, 588, 595, 616, 621, 630, 635, 647, 651, 660, 665]}, "(ζ, ζ, 0)": {"ζ = 0": [0, 0, 0, 56, 56, 83, 107, 107, 121, 130, 130, 149, 159, 179, 193, 194, 210, 210, 251, 256, 261, 264, 268, 269, 269, 275, 305, 309, 313, 313, 422, 430, 430, 456, 520, 529, 529, 541, 544, 544, 548, 554, 554, 579, 614, 615, 616, 644, 644, 649, 649, 674, 679, 688], "ζ = 1/3*": [37, 49, 73, 73, 83, 83, 99, 99, 110, 110, 130, 135, 163, 163, 176, 176, 192, 192, 202, 202, 234, 234, 252, 252, 261, 264, 294, 294, 339, 346, 415, 415, 418, 422, 501, 501, 511, 513, 557, 557, 560, 571, 578, 578, 590, 590, 621, 621, 635, 635, 655, 655, 658, 660], "ζ = 1/2": [-82, -49, 51, 62, 69, 94, 101, 104, 109, 124, 130, 135, 158, 169, 172, 172, 204, 205, 215, 217, 219, 222, 244, 256, 259, 263, 309, 309, 332, 341, 400, 403, 437, 441, 506, 507, 538, 540, 544, 550, 567, 572, 573, 575, 588, 595, 616, 621, 630, 635, 647, 651, 660, 665]}, "(0, 0, ζ)": {"ζ = 0": [0, 0, 0, 56, 56, 83, 107, 107, 121, 121, 145, 149, 179, 179, 193, 193, 210, 210, 256, 257, 261, 264, 264, 269, 269, 275, 305, 305, 313, 313, 422, 422, 430, 430, 520, 520, 529, 529, 541, 545, 548, 548, 554, 554, 614, 616, 644, 644, 649, 649, 674, 674, 679, 688], "ζ = 1/4*": [19, 19, 31, 50, 50, 76, 110, 110, 119, 119, 146, 148, 179, 179, 195, 195, 207, 207, 254, 255, 265, 265, 265, 268, 268, 274, 306, 306, 312, 312, 423, 423, 429, 429, 521, 521, 528, 528, 541, 544, 549, 549, 553, 553, 614, 615, 644, 644, 648, 648, 674, 675, 681, 688], "ζ = 1/2": [37, 37, 37, 37, 57, 57, 115, 115, 115, 115, 147, 147, 180, 180, 201, 201, 201, 201, 253, 253, 267, 267, 267, 267, 271, 271, 309, 309, 309, 309, 426, 426, 426, 426, 524, 524, 524, 524, 543, 543, 551, 551, 551, 551, 615, 615, 647, 647, 647, 647, 675, 675, 686, 686]}}, "density_of_states": {"bin_width_cm-1": 40, "percent_of_modes": [2, 5, 9, 8, 6, 8, 9, 4, 3, 0, 6, 1, 3, 10, 7, 8, 9, 0], "percent_imaginary": 1.8}, "mean_frequency_cm-1": null, "zero_point_energy_meV_per_atom": null, "vibrational_entropy_J_per_K_mol_atoms": null, "isochoric_heat_capacity_J_per_K_mol_atoms": null}, "ground_state": {"method": "r²SCAN", "program": "our DFT code", "energy_above_hull_meV_per_atom": 34, "magnetic_order": "antiferromagnetic", "kind_of_order_is_decided_in_this_method": false}, "notes_on_the_results": {"notes": ["There are imaginary modes at 2 of the 4 wavevectors that were calculated. The lowest calculated mode is 82i cm⁻¹ at M. It has 44% of its kinetic energy on O, 30% on Sb and 23% on Ir. O moves furthest. So the crystal would distort at 0 K, unless zero-point motion prevents it. Heat can make such a structure stable, which harmonic phonons can't show.", "The optical frequencies at Γ are without the shift of the longitudinal modes, which takes none above the highest.", "The sums over the modes don't count as values, since they need every mode to be real. With every imaginary mode, which is 1.8% of all, taken as a real one of the same size, the sums over the zone give a mean frequency of 350 cm⁻¹, a zero-point energy of 65.1 meV per atom, and at 298 K an entropy of 21.8 and a heat capacity of 19.1 J/(K·mol of atoms). The lowest gap in the spectrum runs from 275 to 294 cm⁻¹.", "The forces are those of its calculated antiferromagnetic order at 0 K.", "The remaining notes are on the crystal's structure and ground state.", "The magnetic order is undecided, since the lowest states are too close to rank with confidence.", "Without a U, the gap in r²SCAN of a compound with moments on an open d shell can be several times too narrow.", "By the formula's charges, its Ir has four 5d electrons, and in an octahedron spin–orbit coupling usually leaves such an ion with no moment (J = 0). So the real crystal may well have no moments on Ir, and no order of them. In our tests K₂OsBr₆ and Ba₂YIrO₆ kept their moments even with the coupling, though both are really non-magnetic (Warzanowski et al., doi:10.1103/PhysRevB.108.125120, 2023; and Hammerath et al., arXiv:1707.06027, 2017)."]}, "run_times": {"this_property": ["Our DFT code, r²SCAN single point, 48 runs (spin-polarised): from 23 s (18 atoms, 256 k-points) to 2.9 min (36 atoms, 128 k-points) on 16 vCPUs (AMD EPYC), summing to 87 min.", "Our DFT code, PBEsol+U single point, 14 runs (18 atoms, spin-polarised): from 11 s (32 k-points, light settings) to 48 s (192 k-points) on 4 vCPUs (AMD EPYC), summing to 6.6 min.", "Our DFT code, PBEsol+U search for the lowest filling of the orbitals, 2 runs (18 atoms, 12 k-points, spin-polarised, light settings): 8 to 17 s each on 4 vCPUs (AMD EPYC).", "Our DFT code, PBEsol+U relaxation (18 atoms, 75 k-points, spin-polarised, 5 steps): 16 s on 16 vCPUs (AMD EPYC).", "Our DFT code, PBEsol+U single point with band energies, 3 runs (18 atoms, 196 k-points, spin-polarised): from 19 s (bands at 31 k-points) to 25 s (bands at 71 k-points) on 16 vCPUs (AMD EPYC), summing to 63 s.", "Our DFT code, PBEsol+U DFPT permittivity and Born charges with their ground state (18 atoms, 196 k-points, further k-points of its own for the field's response, spin-polarised): 2.0 min on 16 vCPUs (AMD EPYC).", "phonopy, phonon spectrum and thermal properties from given force constants (18 atoms): 6 s on 4 vCPUs (AMD EPYC).", "phonopy, phonon density of states from given force constants (18 atoms): 3 s on 4 vCPUs (AMD EPYC).", "phonopy, phonon dispersion from given force constants (18 atoms): 2 s on 4 vCPUs (AMD EPYC).", "Together these used 25 vCPU-hours."]}}